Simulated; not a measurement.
{"formula": "MgV3O4F4", "space_group": "Pm", "property": "refractive index and optical absorption", "method": {"name": "r²SCAN+U by independent particles, moved to HSE06's gap, without excitons, local fields, phonons or spin–orbit coupling", "program": "dft", "known_error": "We have no test on magnets, and in our tests on 54 other crystals with direct gaps over 1.2 eV, it missed the refractive index measured below the gap by 3% on average."}, "notes": ["HSE06 can hold up moments and open a false gap in a compound that is really a metal, as many with one d electron or a mixed valence are.", "The onsets share the error of HSE06's gap. In our tests on seven magnetic oxides of Ti or V, HSE06's gap was 0.9 to 2.2 eV wider than the measured one.", "Coordinates of k are in the reciprocal axes of the conventional cell.", "The remaining notes are on the crystal's structure and ground state.", "In our tests on oxides, the gap in r²SCAN with a U missed measured ones by 0.5 eV on average, and was about as often too wide as too narrow.", "r²SCAN+U can choose the wrong magnetic order, or give one to a crystal that really has none."], "caution": "Some of these results are doubtful; see the notes after them.", "structure": {"cell": {"a": 4.742, "b": 3.071, "c": 9.596, "beta": 90.17}, "sites": [["Mg", "1a", 0, 0, 0], ["V", "1a", 0.4614, 0, 0.496], ["V", "1b", 0.5051, 0.5, 0.7494], ["V", "1b", 0.9668, 0.5, 0.293], ["O", "1a", 0.1712, 0, 0.3628], ["O", "1a", 0.6814, 0, 0.6602], ["O", "1b", 0.2785, 0.5, 0.5923], ["O", "1b", 0.6573, 0.5, 0.4101], ["F", "1a", 0.3055, 0, 0.862], ["F", "1a", 0.7764, 0, 0.1754], ["F", "1b", 0.173, 0.5, 0.1025], ["F", "1b", 0.7981, 0.5, 0.9111]], "relaxed_in": "r²SCAN+U (U = 1 eV on V)", "starting_structure": "a calculated one from the Materials Project"}, "values": {"refractive_index_at_long_wavelengths": 2.05, "electronic_permittivity": 4.21, "refractive_index_at_589_nm": 2.23, "refractive_index_at_589_nm_by_polarisation": {"at 32° from a": 1.95, "along b": 2.02, "at 33° from c": 2.65}, "birefringence_at_long_wavelengths": 0.258, "birefringence_at_589_nm": 0.709, "abbe_number": null, "onset_of_direct_absorption_at_1_per_μm_eV": 1.83, "onset_above_band_gap_eV": 0.01, "onset_of_direct_absorption_at_10_per_μm_eV": 1.96, "direct_absorption_at_589_nm_per_μm": 9.4, "efficiency_of_an_ideal_solar_cell_0.5_μm_thick_by_direct_absorption_percent": 26.1}, "ground_state": {"method": "r²SCAN+U", "program": "dft", "energy_above_hull_meV_per_atom": 87, "magnetic_order": "ferromagnetic", "kind_of_order_is_decided_in_this_method": false}, "notes_on_the_results": {"notes": ["Every transition is moved up by 1.17 eV, which makes the least direct gap 1.83 eV, as in HSE06. That is also its band gap, to within 0.02 eV.", "The transition across r²SCAN+U's least direct gap, at a point near k = (0, 0.28, 0.5), is weak: its Kane energy 2|p|²/m is 0.06 eV, as a mean over polarisations. No transition at that point up to 3.0 eV higher has a mean Kane energy of 1 eV.", "The polarisations' onsets lie close together: their spread, from where one reaches 1 per μm to where all do, is 0.07 eV.", "Up to 9 eV, the mean ε₂, smoothed by 0.1 eV, has peaks of 3.6 at 2.6 eV and 2.9 at 6.1 eV.", "Light of 589 nm lies above the direct gap, so the index there is the real part of a complex one, which we haven't tested and which can change fast with the wavelength. The mean index doesn't rise from 656 nm to 486, where it is 2.55 and 2.36, so it has no Abbe number.", "Sunlight (AM1.5G) offers 19.1 mA/cm² above the band gap of 1.82 eV, of which a film 500 nm thick on a mirror, with no reflection at its front, absorbs 18.7. With only the radiative loss of a perfect absorber with that gap, a film's efficiency would be 26.1%. That is as uncertain as the absorption near the edge.", "The shift exceeds the gap that it corrects, so the strength of the absorption near the edge is uncertain. Where that absorption is strong, the index is uncertain too, even at long wavelengths. In a magnet one shift for all transitions is crude, and those within an ion's own shell, which colour many such crystals, are missing.", "The remaining notes are on the crystal's structure and ground state.", "The magnetic order is undecided, since the lowest states are too close to rank with confidence."]}, "run_times": {"this_property": ["HSE06 single point with band energies (12 atoms, 70 k-points, bands at 8 k-points, spin-polarised): 58 s on 16 vCPUs (AMD EPYC).", "r²SCAN+U single point with independent-particle optics (12 atoms, 256 k-points, 101 bands, k·p interpolation between the k-points, spin-polarised): 68 s on 16 vCPUs (AMD EPYC).", "r²SCAN+U single point with independent-particle optics (12 atoms, 256 k-points, 1 k-point for the optics, 31 empty bands, spin-polarised): 81 s on 16 vCPUs (AMD EPYC).", "Together these used 55 vCPU-minutes."]}}